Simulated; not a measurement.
{"formula": "KMgP3O9", "space_group": "P-6c2", "property": "dielectric response", "method": {"name": "r²SCAN perturbation theory, at 0 K", "program": "dft", "known_error": "In our tests against measurements, in r²SCAN, electronic permittivities of main-group and closed-shell compounds were typically 4% too high (65 crystals), and static ones under 20 were 4% off (85, mostly measured at room temperature)."}, "notes": ["The indices and the reflectance, at normal incidence, hold well below the gap and above the vibrations, and the polarisability is by Clausius and Mossotti's relation. A single permittivity is a mean over directions, and the single index and the reflectance follow from the mean electronic permittivity. The principal indices are listed lowest first, and the birefringence is their spread.", "Tensors have x along a and y in the plane of a and b, and a Born tensor is that of the atom at its site's listed position, with a row for each direction of the field. An element's sites are numbered in the structure's order.", "The listed frequencies are harmonic, at Γ and transverse, with each degenerate set given once. Stability away from Γ wasn't calculated.", "The static permittivity is for a cell that keeps its shape, so it leaves out any part from a piezoelectric strain.", "The remaining notes are on the crystal's structure and ground state.", "A real form can lie above another if it is made at high pressure or temperature. DFT can also misrank two forms, as r²SCAN puts rutile above anatase, and hcp Co above bcc.", "The gap in r²SCAN is typically 20 to 30% too narrow, by our tests."], "structure": {"cell": {"a": 6.623, "c": 9.822}, "sites": [["K", "2a", 0, 0, 0], ["Mg", "2c", "1/3", "2/3", 0], ["P", "6k", 0.4416, 0.049, 0.25], ["O", "6k", 0.4275, 0.2839, 0.25], ["O", "12l", 0.0741, 0.4115, 0.12]], "relaxed_in": "r²SCAN", "starting_structure": "a measured one from the Crystallography Open Database"}, "values": {"static_permittivity": 5.17, "electronic_permittivity": 2.34, "ionic_permittivity": 2.82, "refractive_index": 1.53, "principal_refractive_indices": [1.522, 1.536, 1.536], "birefringence": 0.013, "reflectance_below_the_gap": 0.044, "electronic_polarisability_Å3_per_formula_unit": 13.8, "static_permittivity_tensor": [[5.3, 0, 0], [0, 5.3, 0], [0, 0, 4.91]], "electronic_permittivity_tensor": [[2.36, 0, 0], [0, 2.36, 0], [0, 0, 2.32]], "born_charges_e": [{"site": "K", "mean": 1.22, "tensor": [[1.26, 0, 0], [0, 1.26, 0], [0, 0, 1.14]]}, {"site": "Mg", "mean": 2.33, "tensor": [[2.19, 0, 0], [0, 2.19, 0], [0, 0, 2.62]]}, {"site": "P", "mean": 3.41, "tensor": [[3.17, 0.18, 0], [0.23, 4.04, 0], [0, 0, 3.03]]}, {"site": "O1", "mean": -1.66, "tensor": [[-1.18, 0.43, 0], [0.41, -3.03, 0], [0, 0, -0.76]]}, {"site": "O2", "mean": -1.47, "tensor": [[-1.49, -0.18, 0.58], [-0.16, -1.16, 0.15], [0.41, 0.11, -1.76]]}], "infrared_active_frequencies_cm-1": [102, 112, 112, 135, 284, 305, 312, 332, 353, 377, 395, 483, 494, 541, 756, 759, 1024, 1034, 1111, 1121, 1262], "permittivity_that_each_adds": [0.06, 0.24, 0.01, 0.58, 0.18, 0.36, 0.02, 0.18, 0.08, 0.01, 0.23, 0.24, 0.06, 0.01, 0.01, 0.13, 0.11, 0.15, 0.03, 0.02, 0.11], "other_optical_frequencies_cm-1": [80, 98, 100, 121, 129, 157, 177, 180, 189, 199, 258, 346, 362, 364, 364, 370, 387, 480, 493, 498, 499, 548, 602, 602, 646, 651, 920, 920, 1179, 1188, 1245, 1263, 1355], "highest_polar_longitudinal_frequency_cm-1": 1351}, "ground_state": {"method": "r²SCAN", "program": "dft", "energy_above_hull_meV_per_atom": 6, "magnetic_order": "none"}, "notes_on_the_results": {"notes": ["Of the 2.82 that the ions add to the mean permittivity, 0.58 comes from the vibration at 135 cm⁻¹ (kinetic energy 86% K), 0.36 from that at 305 cm⁻¹ (64% Mg and 35% O) and 0.24 from that at 483 cm⁻¹ (64% O and 36% P). The lowest vibration that adds 0.1 or more is at 112 cm⁻¹ (62% O and 35% K), and adds 0.24. The polar vibrations' mean frequency, weighted by what each adds and taken over inverse squares, is 209 cm⁻¹. That leaves out those under 112 cm⁻¹, which together add only 0.06.", "The lowest optical vibration's kinetic energy is 75% O and 15% P, and the highest one's 56% O and 44% P.", "The remaining notes are on the crystal's structure and ground state.", "The crystal lies 6 meV per atom above another structure of this formula, one from our own calculations in space group R3."]}, "run_times": {"this_property": ["r²SCAN DFPT Γ-point phonons, permittivity and Born charges with their ground state (28 atoms, 48 k-points, further k-points of its own for the field's response): 70 s on 16 vCPUs (AMD EPYC)."]}}